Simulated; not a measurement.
{"formula": "ZnO", "space_group": "P6_3mc", "property": "point defect", "of": {"defect": "Sb on Zn's site"}, "method": {"name": "HSE06 supercell at one k-point, with the atoms relaxed from where r²SCAN left them after a search in PBEsol, and corrected for its size, with r²SCAN's changes of energy in a larger supercell of 140 atoms", "program": "VASP 6.6.1, with our DFT code for the band gap and the permittivities, and pydefect 0.10.1 for the correction", "known_error": "This sort of defect wasn't checked systematically, but donors' levels deeper than 0.1 eV were 0.3 eV from measured ones on average, and anion vacancies' 0.5 eV; those tests had no larger supercell and no relaxation in the hybrid. This method failed a later check on impurities of many sorts, though it would have passed without the cases in Ge. It missed 11 of 52 measured levels, and we allowed at most a fifth. With each missed one put at a band edge, it was off by 17% of the gap on average, and a guess of mid-gap by 24%. That leaves out 54 more, which it hadn't settled or hadn't been run for. Of the 33 in hosts other than Ge it missed 2, and was off by 9%, against that guess's 24%."}, "notes": ["Charges from +3 to +1 were calculated, in a supercell of 72 atoms whose images lie 9.7 Å apart. There, at one mean-value k-point, away from Γ, VASP relaxed eleven defect structures with PBEsol, and then, with r²SCAN, the best at each charge that the defect held. A relaxation stops, often at its first step in the second functional, once it is predicted to gain under 4 meV more in the first or 8 meV in the second, and that gain is counted. One that runs out of steps may have up to 50 meV left. The size correction (after Kumagai and Oba) uses a static permittivity of 8.8 to 9.7 by axis.", "Only the nearest neighbours are listed, so longer bonds may be left out.", "The remaining notes are on the crystal's structure and ground state.", "The gap of an oxide of Zn, Cd, In or tetravalent Sn in r²SCAN is often half the real one."], "caution": "Some of these results are doubtful; see the notes after them.", "values": {"host_band_gap_eV": 2.53, "stable_charges": [3, 2, 1, 0], "further_charges_may_be_stable": true, "transition_levels": [{"charges": "+3/+2", "above_valence_band_eV": 1.13, "below_conduction_band_eV": 1.4}, {"charges": "+2/+1", "above_valence_band_eV": 1.37, "below_conduction_band_eV": 1.16}, {"charges": "+1/0", "above_valence_band_eV": 2.49, "below_conduction_band_eV": 0.03, "kind": "shallow donor"}], "capture_of_a_carrier": {"charge_before": 1, "captures": "hole", "zero_phonon_line_eV": 1.37, "relaxation_energy_eV": 0.84, "mean_phonon_energy_meV": 58, "huang_rhys_factor": 14.7, "classical_barrier_to_nonradiative_capture_eV": 0.08, "emission_peak_if_radiative_eV": null, "emission_width_at_300_K_eV": null}}, "structure": {"cell": {"a": 3.235, "c": 5.212}, "sites": [["Zn", "2b", "1/3", "2/3", 0], ["O", "2b", "1/3", "2/3", 0.3795]], "relaxed_in": "r²SCAN", "starting_structure": "a measured one from the Crystallography Open Database"}, "ground_state": {"method": "r²SCAN", "program": "our DFT code", "energy_above_hull_meV_per_atom": 0, "magnetic_order": "none"}, "notes_on_the_results": {"notes": ["VASP then relaxed the perfect cell and three of the defect's structures in HSE06, on the same lattice. The perfect cell's atoms hardly moved. The valence-band top is the perfect cell's highest level, moved by r²SCAN's step from its k-point to the true top, and the gap of 2.5 eV is HSE06's by our DFT code.", "With r²SCAN, VASP also relaxed the states that are stable or nearly so in a larger supercell, of 140 atoms whose images lie 12.4 Å apart, and corrected them likewise. That changed their energies by −0.15 eV at +3, −0.06 eV at +2 and 0.00 eV at +1. HSE06 wasn't run in that cell, and its energies at those charges are given the same changes.", "As the Fermi level rises through the gap, the defect's charge goes from +3 to +2, then +1, then 0. (+3/+2) lies 1.13 eV above the valence-band top and 1.40 eV below the conduction-band bottom. (+2/+1) lies 1.37 eV above the valence-band top and 1.16 eV below the conduction-band bottom. (+1/0) is shallow: no supercell had that charge, and a hydrogen-like model with a calculated band mass of 0.2 free-electron masses binds it by roughly 0.034 eV. No negative state was found to be stable in the gap.", "Counting from the valence-band top, the study from r²SCAN's energies, in the same gap, has (+3/+2) at 1.03 eV; (+2/+1) at 1.32 eV; (+1/0) shallow, about 0.034 eV from the conduction-band bottom by a hydrogen-like model.", "At a charge of +3, it has 4 O at 1.89 Å, where Zn had 4 O at 1.97 Å. At a charge of +2, with one unpaired electron and 80% of the atoms' spin on one Sb and four O, it has 4 O at 1.98 Å, where Zn had 4 O at 1.97 Å. At a charge of +1, it has 4 O at 2.02 to 2.14 Å, where Zn had 4 O at 1.97 Å, and lies 0.3 Å off the site.", "The defect's own relaxation in HSE06 gained 0.04 eV at +3, 0.02 eV at +2 and 0.05 eV at +1.", "At a charge of +1 the defect can capture a hole from the valence-band top, which frees 1.37 eV. The atoms then move, by 3.9 amu^½ Å in mass-weighted distance, and give 0.84 eV to phonons, so the emission peaks at 0.53 eV. Of that relaxation, 0.25 eV is the correction for the cell's size, mostly for the ions' polarisation beyond it. The motion and its forces are only those within the cell. By the forces that set off that motion, the phonons' mean energy is 58 meV, and so the Huang–Rhys factor is 15. That makes the band 0.52 eV wide at half its height in the cold, and 0.58 eV at 300 K. The two states' parabolas cross 0.08 eV up, which is the classical barrier to capture without light. Any error in HSE06's gap passes into these energies. Stiff modes rule the phonons' mean energy, so the Huang–Rhys factor is a lower bound. By these energies so much of what the capture frees goes to phonons that it would hardly give light, so its peak and width are only for information. In our one test, HSE06 put the emission of C in GaN 0.6 eV too low.", "No run was made at a charge of 0, so a deeper state there isn't ruled out. No run was made at a negative charge, since the search stops where PBEsol shows no level of the defect's own for more electrons, so such a state isn't ruled out. No search was made for a distortion that traps its electron on the host's atoms, and one so light is taken to stay free.", "A shallow level's depth isn't the hybrid's own, since the model takes its mass and permittivity from the study in r²SCAN. HSE06 often makes so wide a gap too narrow, by a few tenths of an eV or, in the widest, by over 2 eV, so levels may lie further from one edge or both than is given, and one just inside the true gap may be missed.", "The functionals r²SCAN and HSE06 agree that this defect can turn positive (a donor level), and that it is stable at a charge of +3, +2, +1 and 0. A level counts here however deep it is, and needn't dope the crystal. Further charges may be stable in each. Of the levels that can be compared, (+3/+2) differs most: r²SCAN and HSE06 put it 41% and 45% of the way up their gaps, and differ by 4% of the gap. These results aren't independent: the hybrid starts from r²SCAN's structures and spins and tries no other charge, and r²SCAN takes HSE06's band edges. The defect wasn't calculated in DD-RSH-CAM.", "Across a series of dopants on Zn's site in this crystal, r²SCAN and HSE06 mostly agree on the trend of the levels that both give as values. Among 14 dopants, 63 pairs of those levels have the same charges and lie at least 5% of the gap apart in some functional, and both put 62 of these pairs in the same order. That leaves out any level that one of them doesn't settle, on which they may agree less. On whether a dopant can turn positive, negative, both or neither anywhere in the gap, they agree for 13 of the 13 whose stable charges both give. DD-RSH-CAM has too few of those levels to be compared."]}, "run_times": {"this_property": ["Our DFT code, r²SCAN single point (4 atoms, 245 k-points): 4 s on 4 vCPUs (Intel Xeon Platinum 8488C).", "Our DFT code, HSE06 single point with band energies (4 atoms, 405 k-points, bands at 1 k-point): 16 s on 16 vCPUs (AMD EPYC).", "Our DFT code, r²SCAN single point with band energies (4 atoms, 486 k-points, bands at 4 k-points): 6 s on 4 vCPUs (Intel Xeon Platinum 8488C).", "Our DFT code, r²SCAN DFPT Γ-point phonons, permittivity and Born charges with their ground state (4 atoms, 600 k-points, further k-points of its own for the field's response): 44 s on 4 vCPUs (Intel Xeon).", "pydefect, finite-size charge corrections, 22 runs: 2 to 4 s each on 4 vCPUs, summing to 71 s.", "Its runs, timed or not, include those on the perfect crystal, and the semilocal search for the defect's structures."]}}